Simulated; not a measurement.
{"formula": "C12H18Mn3N4O18", "space_group": "P-1", "property": "refractive index and optical absorption", "method": {"name": "r²SCAN+U+rVV10 by independent particles, moved to HSE06's gap, without excitons, local fields, phonons or spin–orbit coupling", "program": "dft", "known_error": "We have no test on magnets, and in our tests on 54 other crystals with direct gaps over 1.2 eV, it missed the refractive index measured below the gap by 3% on average."}, "notes": ["In a magnet one shift for all transitions is crude, and those within an ion's own shell, which colour many such crystals, are missing. Local fields would lower the index and the absorption most for light polarised perpendicular to its chains.", "The onsets share the error of HSE06's gap. In our tests on eight chalcogenides of divalent manganese, HSE06 missed the measured gap by 0.3 eV on average, and was about 1 eV too narrow in the one oxide.", "Coordinates of k are in the reciprocal axes of the conventional cell.", "The remaining notes are on the crystal's structure and ground state.", "In our tests on oxides of divalent Mn or Ni, the gap in r²SCAN with a U was mostly too narrow, by up to 1.8 eV.", "r²SCAN+U+rVV10 can choose the wrong magnetic order, or give one to a crystal that really has none."], "caution": "The crystal's structure or ground state is in some doubt; see the notes after the results.", "values": {"refractive_index_at_long_wavelengths": 1.72, "electronic_permittivity": 2.95, "refractive_index_at_589_nm": 1.76, "refractive_index_at_589_nm_by_polarisation": {"at 29° from a": 1.53, "at 10° from c": 1.84, "at 33° from b": 1.89}, "birefringence_at_long_wavelengths": 0.329, "birefringence_at_589_nm": 0.364, "abbe_number": null, "onset_of_direct_absorption_at_1_per_μm_eV": 2.67, "onset_above_band_gap_eV": 0.14, "onset_of_direct_absorption_at_10_per_μm_eV": 3.9, "direct_absorption_at_589_nm_per_μm": 0, "efficiency_of_an_ideal_solar_cell_0.5_μm_thick_by_direct_absorption_percent": 3.9}, "structure": {"cell": {"a": 7.04, "b": 9.218, "c": 9.324, "alpha": 111.84, "beta": 109.05, "gamma": 99.14}, "sites": [["N", "2i", 0.1083, 0.187, 0.267], ["N", "2i", 0.1066, 0.2727, 0.54], ["H", "2i", 0.2812, 0.6894, 0.276], ["H", "2i", 0.3191, 0.8472, 0.4427], ["H", "2i", 0.3182, 0.876, 0.9518], ["H", "2i", 0.3159, 0.5999, 0.4971], ["H", "2i", 0.3078, 0.9902, 0.6675], ["H", "2i", 0.4208, 0.0232, 0.1388], ["H", "2i", 0.4929, 0.2714, 0.9786], ["H", "2i", 0.5326, 1.057, 0.6779], ["H", "2i", 0.4614, 0.6267, 0.1141], ["Mn", "1a", 0, 0, 0], ["Mn", "2i", 0.0927, 0.2495, 0.7736], ["C", "2i", 0.0556, 0.1522, 0.3814], ["C", "2i", 0.1956, 0.3436, 0.306], ["C", "2i", 0.1972, 0.4283, 0.5776], ["C", "2i", 0.2214, 0.3727, 0.1629], ["C", "2i", 0.2462, 0.4723, 0.4637], ["C", "2i", 0.2362, 0.5567, 0.7526], ["O", "2i", 0.0505, 0.9937, 0.6638], ["O", "2i", 0.1228, 0.2509, 0.0153], ["O", "2i", 0.163, 0.5062, 0.8384], ["O", "2i", 0.2526, 0.7952, 0.3156], ["O", "2i", 0.3052, 0.979, 0.0257], ["O", "2i", 0.3385, 0.7027, 0.8001], ["O", "2i", 0.3328, 0.5107, 0.1978], ["O", "2i", 0.4264, 0.9559, 0.6493], ["O", "2i", 0.4339, 0.2807, 0.8734]], "relaxed_in": "r²SCAN+U+rVV10 (U = 1.7 eV on Mn)", "starting_structure": "a measured one from the Crystallography Open Database"}, "ground_state": {"method": "r²SCAN+U+rVV10", "program": "dft", "energy_above_hull_meV_per_atom": 115, "magnetic_order": "ferrimagnetic", "kind_of_order_is_decided_in_this_method": false}, "notes_on_the_results": {"notes": ["Every transition is moved up by 1.11 eV, which makes the least direct gap 2.66 eV, as in HSE06. The band gap in HSE06 is 2.54 eV, and without phonons nothing is absorbed between the two.", "The transition across r²SCAN+U+rVV10's least direct gap, at a point near k = (−0.31, 0.48, 0.1), is weak: its Kane energy 2|p|²/m is 0.02 eV, as a mean over polarisations. No transition at that point up to 3.0 eV higher has a mean Kane energy of 1 eV.", "Some polarisation reaches 1 per μm at 2.66 eV, and each has done so by 3.34 eV. But they don't all reach it at once until 4.34 eV.", "Up to 10 eV, the mean ε₂, smoothed, has peaks of 1.3 at 4.1 eV, 1.4 at 5.6 eV, 2.4 at 6.9 eV and 1.9 at 7.9 eV.", "The mean index rises by 0.0449 from 656 to 486 nm, for an Abbe number of 16.9, which doesn't count, since the crystal absorbs at or near those wavelengths.", "Sunlight (AM1.5G) offers 5.8 mA/cm² above the band gap of 2.54 eV, of which a film 500 nm thick on a mirror, with no reflection at its front, absorbs 1.9 by direct transitions. With only the radiative loss of a perfect absorber with that gap, a film's efficiency would be 3.9%.", "The remaining notes are on the crystal's structure and ground state.", "Its volume ends 7% smaller and its cell's a ends 6% shorter than in the measured structure from which it began. The calculation leaves out thermal and zero-point expansion.", "The magnetic order is undecided, since the lowest states are too close to rank with confidence.", "The gap depends on the order: in r²SCAN+U+rVV10 and on the same k-points, another state, with opposed spins and no net moment, has a gap that is 0.09 eV wider."]}, "run_times": {"this_property": ["HSE06 single point with band energies (55 atoms, 18 k-points, bands at 8 k-points, spin-polarised): 75 s on 32 vCPUs (AMD EPYC).", "r²SCAN+U+rVV10 single point with independent-particle optics, 2 runs (55 atoms, 96 k-points, spin-polarised): 3.0 min (1 k-point for the optics, 85 empty bands) and 98 min (142 empty bands) on 16 vCPUs (AMD EPYC).", "Together these used 27 vCPU-hours."]}}